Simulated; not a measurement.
{"formula": "Cs2UO2Br4", "space_group": "P2_1/c", "property": "electric field gradients and quadrupole couplings", "method": {"name": "r²SCAN+rVV10", "program": "dft", "known_error": "In our tests on 74 crystals, 83 quadrupole couplings of various elements lay typically 10% from the measured ones, and within 25% four times in five, though small ones can be far off."}, "notes": ["The gradients are for atoms at rest. Vzz is the tensor's principal value of largest size. A coupling is the size of eQVzz/h, for the isotope's tabulated quadrupole moment Q (Stone, IAEA, INDC(NDS)-0833, 2021). A site's number counts its element's sites in the structure's order. The gradients are calculated with harder PAW data than usual, which can change the gradients at elements other than U by about a tenth.", "Spin–orbit coupling is left out, which can move the gradients at and beside U. In our tests it moved some heavy elements' by next to nothing, and Bi's in Bi₂Se₃ by over half.", "The remaining notes are on the crystal's structure and ground state.", "Where empty 5f levels set the gap, that in r²SCAN+rVV10 can be far narrower than a hybrid functional's, and we haven't tested it against measurement.", "With spin–orbit coupling a gap in r²SCAN+rVV10 is usually too narrow, so it needn't be nearer the real one than the gap without."], "caution": "Some of these results are doubtful; see the notes after them.", "values": {"sites": {"Cs": {"Vzz_1e21_V_per_m2": 1.58, "asymmetry": 0.74, "isotope": "133Cs", "quadrupole_coupling_size_MHz": 0.131, "highest_NQR_line_MHz": 0.027}, "U": {"Vzz_1e21_V_per_m2": 65.6, "asymmetry": 0.03, "Vzz_axis": "towards a neighbouring O"}, "O": {"Vzz_1e21_V_per_m2": -0.31, "asymmetry": 0.3, "isotope": "17O", "quadrupole_coupling_size_MHz": 0.192, "highest_NQR_line_MHz": 0.057}, "Br1": {"Vzz_1e21_V_per_m2": 11.0, "asymmetry": 0.63, "isotope": "79Br", "quadrupole_coupling_size_MHz": 82.0, "highest_NQR_line_MHz": 43.7}, "Br2": {"Vzz_1e21_V_per_m2": 12.0, "asymmetry": 0.97, "isotope": "79Br", "quadrupole_coupling_size_MHz": 89.8, "highest_NQR_line_MHz": 51.5}}}, "structure": {"cell": {"a": 6.372, "b": 9.68, "c": 9.862, "beta": 104.24}, "sites": [["Cs", "4e", 0.3258, 0.1186, 0.6628], ["U", "2a", 0, 0, 0], ["O", "4e", 0.2134, 0.1002, 0.963], ["Br", "4e", 0.1571, 0.0602, 0.2869], ["Br", "4e", 0.2576, 0.7404, 0.5279]], "relaxed_in": "r²SCAN+rVV10", "starting_structure": "a measured one from the Crystallography Open Database"}, "ground_state": {"method": "r²SCAN+rVV10", "program": "dft", "energy_above_hull_meV_per_atom": 0, "magnetic_order": "none"}, "notes_on_the_results": {"notes": ["Among the atoms of U, Vzz lies along 2 different directions.", "Where the asymmetry is near 1, Vzz's sign and axis say little."]}, "run_times": {"this_property": ["r²SCAN+rVV10 single point with electric field gradients (18 atoms, 60 k-points, 800 eV cutoff): 79 s on 16 vCPUs (AMD EPYC)."]}}